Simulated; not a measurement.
{"formula": "Cu3Au", "space_group": "Pm-3m", "property": "the elastic constants, and the bulk, shear and Young's moduli, in HSE06", "method": {"name": "small strains in HSE06, starting from the crystal as relaxed in HSE06", "program": "dft", "run_in": "HSE06", "as_run": ["The DFT code strained the relaxed crystal in HSE06. Its stresses are corrected for a coarse k-mesh by runs of r²SCAN. r²SCAN has next to no gap there, so that correction is rough."], "in_general": "The crystal is relaxed in HSE06, with D3 dispersion if its ground state is in HSE06+D3 or has layers, chains or molecules, and strained slightly along each independent direction, in its magnetic order. Each cell's atoms are relaxed on a coarse k-mesh, and r²SCAN's change of stress on a fine one corrects for that, except in magnetic, correlated or nearly gapless insulators. The moduli are Hill's means at 0 K. The DFT code relaxes the crystal and each strained cell's atoms, and gives the stresses. Our own scripts combine them and fit the constants.", "caveats": ["Those differ slightly, which adds to the error of any difference between the runs, and can by itself fail a check.", "It also exists as a random alloy. This is the ordered form, which has the same cubic axes."]}, "caution": "Some of these results are doubtful; see the notes after them.", "structure": {"cell": {"a": 3.771}, "sites": [["Cu", "3c", 0, 0.5, 0.5], ["Au", "1a", 0, 0, 0]], "relaxed_in": "HSE06", "starting_structure": "a measured one from the Crystallography Open Database"}, "values": {"bulk_modulus_in_HSE06_in_GPa": 135, "shear_modulus_in_HSE06_in_GPa": 43, "Young's_modulus_in_HSE06_in_GPa": 116}, "notes_on_the_results": {"notes": ["The DFT code strained the relaxed crystal in HSE06. Its stresses are corrected for a coarse k-mesh by runs of r²SCAN. r²SCAN has next to no gap there, so that correction is rough.", "Elastic constants in GPa (atoms relaxed under strains of about 2%): C₁₁ = 164, C₁₂ = 121, C₄₄ = 66.9.", "A polycrystal, by Hill's mean: bulk modulus 135 GPa, shear modulus 42.7 GPa, Young's modulus 116 GPa, Poisson's ratio 0.36.", "With 686 k-points on the coarse mesh in place of 500, the bulk and shear moduli are 135 and 47.7 GPa, and single strains' stiffnesses move by up to 32%.", "Held at the hybrid's lattice and not its own, and with its atoms relaxed, r²SCAN gives a bulk modulus of 138 GPa and a shear modulus of 44.7 GPa."], "on_the_method": {"caveats": ["With 686 k-points on the coarse mesh in place of 500, the bulk and shear moduli are 135 and 47.7 GPa, and single strains' stiffnesses move by up to 32%."]}}, "run_times": {"this_calculation": ["r²SCAN relaxation in a fixed cell for the elastic constants, 3 runs (4 atoms, 20×20×20 k-mesh, 1 step): 8 to 67 s each on 16 vCPUs, summing to 99 s.", "HSE06 relaxation in a fixed cell for the elastic constants, 2 runs (4 atoms, 500 k-points, 1 step): 49 s to 2.5 min each on 16 vCPUs (Intel Xeon).", "r²SCAN single point for the elastic constants, 4 runs (4 atoms): from 5 s (500 k-points) to 6 s (686 k-points) on 4 vCPUs (AMD EPYC), summing to 21 s.", "r²SCAN single point for the elastic constants, 2 runs (4 atoms, 20×20×20 k-mesh): 23 to 37 s each on 16 vCPUs (Intel Xeon).", "HSE06 single point for the elastic constants, 2 runs (4 atoms, 686 k-points): 51 to 63 s each on 16 vCPUs (AMD EPYC).", "Together these used 2.1 vCPU-hours."]}}